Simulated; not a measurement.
{"formula": "MgZr4Zn3", "space_group": "P4/mmm", "property": "electric field gradients and quadrupole couplings", "method": {"name": "r²SCAN", "program": "dft", "known_error": "In our tests on 74 crystals, 83 quadrupole couplings of various elements lay typically 10% from the measured ones, and within 25% four times in five, though small ones can be far off."}, "notes": ["The gradients are for atoms at rest. Vzz is the tensor's principal value of largest size. A coupling is the size of eQVzz/h, for the isotope's tabulated quadrupole moment Q (Stone, IAEA, INDC(NDS)-0833, 2021). A site's number counts its element's sites in the structure's order."], "caution": "Some of these results are doubtful; see the notes after them.", "values": {"sites": {"Mg": {"Vzz_1e21_V_per_m2": 0.22, "asymmetry": 0.0, "isotope": "25Mg", "quadrupole_coupling_size_MHz": 1.05, "highest_NQR_line_MHz": 0.314}, "Zr": {"Vzz_1e21_V_per_m2": -0.95, "asymmetry": 0.8, "isotope": "91Zr", "quadrupole_coupling_size_MHz": 4.06, "highest_NQR_line_MHz": 1.11}, "Zn1": {"Vzz_1e21_V_per_m2": -1.09, "asymmetry": 0.0, "Vzz_axis": "along c", "isotope": "67Zn", "quadrupole_coupling_size_MHz": 3.23, "highest_NQR_line_MHz": 0.969}, "Zn2": {"Vzz_1e21_V_per_m2": 1.28, "asymmetry": 0.0, "Vzz_axis": "along c", "isotope": "67Zn", "quadrupole_coupling_size_MHz": 3.77, "highest_NQR_line_MHz": 1.13}, "Zn3": {"Vzz_1e21_V_per_m2": -0.72, "asymmetry": 0.0, "Vzz_axis": "along c", "isotope": "67Zn", "quadrupole_coupling_size_MHz": 2.11, "highest_NQR_line_MHz": 0.633}}}, "structure": {"cell": {"a": 4.753, "c": 6.762}, "sites": [["Mg", "1a", 0, 0, 0], ["Zr", "4i", 0, 0.5, 0.257], ["Zn", "1b", 0, 0, 0.5], ["Zn", "1c", 0.5, 0.5, 0], ["Zn", "1d", 0.5, 0.5, 0.5]], "relaxed_in": "r²SCAN", "starting_structure": "a calculated one from the Alexandria database"}, "ground_state": {"method": "r²SCAN", "program": "dft", "energy_above_hull_meV_per_atom": 49, "magnetic_order": "none"}, "notes_on_the_results": {"notes": ["At Mg and Zr, a coarser mesh of k-points may change the gradient by up to a quarter, or by 0.04 × 10²¹ V/m² where it is small.", "Where the asymmetry is near 1, Vzz's sign and axis say little."]}, "run_times": {"this_property": ["r²SCAN single point with electric field gradients (8 atoms, 2,592 k-points): 14 s on 16 vCPUs (AMD EPYC).", "r²SCAN single point with electric field gradients (8 atoms, 1,210 k-points): 27 s on 4 vCPUs (Intel Xeon).", "Together these used 5.5 vCPU-minutes."]}}